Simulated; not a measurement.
{"formula": "LiTl3U3S8", "space_group": "R-3m", "property": "effective masses", "method": {"name": "r²SCAN+rVV10 without spin–orbit coupling or phonons, as the bare bands' conductivity masses, averaged over each edge's carriers at 300 K", "program": "The DFT code and BoltzTraP2 26.3.1"}, "notes": ["A carrier's mass is the harmonic mean over directions.", "The distance to the next band is the least at one k-point, among the states within 0.1 eV of the edge.", "Spin–orbit coupling splits a degenerate valence top, and can make the holes' density-of-states mass lighter.", "The moments are held in their order, which a real crystal may have lost at 300 K. Another order, even of nearly the same energy, can halve or double a heavy mass.", "Values are capped at 50 mₑ. A heavier mass is only rough, and the interpolation's noise can make it far too light.", "In reality an actinide's 5f bands are much changed by spin–orbit coupling and by correlation, which are left out, so the figures for any edge that is made of them are only a rough guide.", "The remaining notes are on the crystal's structure and ground state.", "A partly filled 5f shell has several states in r²SCAN, and a calculation can end in one that is up to 0.1 eV per atom above the lowest, with another gap and another ranking of the magnetic orders.", "The ground state's moments on uranium are the spins alone, without the orbital moments that spin–orbit coupling brings. The real moments on uranium, and their order, may be quite different, or they may vanish.", "r²SCAN puts the filled 5f levels of uranium too high and the empty ones too low, so the real gap may be much wider than r²SCAN's.", "With spin–orbit coupling a gap in r²SCAN+rVV10 is usually too narrow, so it needn't be nearer the real one than the gap without.", "r²SCAN+rVV10 can choose the wrong magnetic order, or give one to a crystal that really has none."], "caution": "Some of these results are doubtful; see the notes after them.", "values": {"electron_mass_mₑ": 4.4, "electron_masses_by_direction_mₑ": {"in the ab plane": 3.0, "along c": "over 50"}, "electron_density_of_states_mass_mₑ": 6.6, "effective_density_of_conduction_states_at_300_K_per_cm3": 4.2e+20, "distance_to_the_next_conduction_band_of_its_spin_eV": 0.03, "hole_mass_mₑ": 5.4, "hole_masses_by_direction_mₑ": {"in the ab plane": 3.6, "along c": "over 50"}, "hole_density_of_states_mass_mₑ": 6.9, "effective_density_of_valence_states_at_300_K_per_cm3": 4.5e+20, "distance_to_the_next_valence_band_of_its_spin_eV": 0.0}, "structure": {"cell": {"a": 7.973, "c": 22.085}, "sites": [["Li", "3a", 0, 0, 0], ["Tl", "9d", 0.5, 0, 0.5], ["U", "9e", 0.5, 0, 0], ["S", "6c", 0, 0, 0.2657], ["S", "18h", 0.1616, 0.8384, 0.6019]], "relaxed_in": "r²SCAN+rVV10", "starting_structure": "a calculated one from the Alexandria database"}, "ground_state": {"method": "r²SCAN+rVV10", "program": "dft", "energy_above_hull_meV_per_atom": 50, "magnetic_order": "antiferromagnetic"}, "notes_on_the_results": {"notes": ["Electrons: 2.95 mₑ in the ab plane and 1000 along c, with a harmonic mean of 4.41. Their density-of-states mass, with all bands and valleys, is 6.56 mₑ. At the edge's own wavevector, the next band of its spin lies 0.14 eV higher. Among the states within 0.1 eV of the edge, that vertical distance falls to about 0.03 eV.", "Holes: 3.61 mₑ in the ab plane and 15000 along c, with a harmonic mean of 5.42. Their density-of-states mass, with all bands and valleys, is 6.89 mₑ. Two bands of one spin meet at the edge, to within 5 meV.", "The gap of these bands, 0.48 eV, is well under HSE06's, 2.17, so their edges may be other states than the real ones, or have other shapes.", "The magnetic cell is twice as large as the crystal's primitive cell. That folds the bands, so the next band can be the same one, brought from another wavevector.", "The remaining notes are on the crystal's structure and ground state.", "The ground state's band edges weren't searched for again with spin–orbit coupling, so its gap with that may be too wide."], "on_the_method": {"known_error": "We have no test on magnets or on bands as narrow as its electrons' and holes', whose masses depend strongly on the functional, and whose real carriers often hop as small polarons."}}, "run_times": {"this_property": ["r²SCAN+rVV10 single point with band energies, 6 runs (30 atoms, 50 k-points, spin-polarised): from 33 s (bands at 2 k-points) to 6.7 min (bands at 320 k-points) on 16 vCPUs (Intel Xeon), summing to 20 min.", "BoltzTraP2, band interpolation and Boltzmann transport (30 atoms, 22 bands, 140 irreducible k-points): 4 s on 4 vCPUs (AMD EPYC).", "Together these used 5.2 vCPU-hours."]}}